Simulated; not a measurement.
{"formula": "Ag2P3", "space_group": "C2/m", "property": "point defect", "of": {"defect": "Ag vacancy", "site": ["Ag", "4h", 0, 0.1007, 0.5]}, "method": {"name": "HSE06 supercell at one k-point, with the atoms held where r²SCAN left them after a search in PBEsol, and corrected for its size", "program": "VASP 6.6.1, with our DFT code for the band gap and the permittivities, and pydefect 0.10.1 for the correction", "known_error": "This sort of defect wasn't checked systematically, but donors' levels deeper than 0.1 eV were 0.3 eV from measured ones on average, and anion vacancies' 0.5 eV."}, "notes": ["Only the nearest neighbours are listed, so longer bonds may be left out."], "caution": "Some of these results are doubtful; see the notes after them.", "values": {"host_band_gap_eV": 1.02, "stable_charges": null, "transition_levels": [{"charges": "+1/0", "above_valence_band_eV": null, "below_conduction_band_eV": null}, {"charges": "0/-1", "above_valence_band_eV": null, "below_conduction_band_eV": null}]}, "structure": {"cell": {"a": 5.984, "b": 14.839, "c": 4.681, "beta": 109.64}, "sites": [["Ag", "4e", 0.25, 0.25, 0], ["Ag", "4h", 0, 0.1007, 0.5], ["P", "4i", 0.32, 0, 0.0256], ["P", "8j", 0.1698, 0.3814, 0.6846]], "relaxed_in": "r²SCAN", "starting_structure": "a calculated one, made by putting other elements into a structure from the Materials Project or the Crystallography Open Database and relaxing it with the learned potential PET-OMat"}, "ground_state": {"method": "r²SCAN", "program": "our DFT code", "energy_above_hull_meV_per_atom": 14, "magnetic_order": "none"}, "notes_on_the_results": {"notes": ["Charges from +3 to −1 were calculated, in a supercell of 50 atoms whose images lie 9.8 Å apart. There, at one mean-value k-point, away from Γ, VASP relaxed 18 defect structures with PBEsol, and then, with r²SCAN, the best at each charge that the defect held. A relaxation stops, often at its first step in the second functional, once it is predicted to gain under 4 meV more in the first or 8 meV in the second, and that gain is counted. One that runs out of steps may have up to 50 meV left. The size correction (after Kumagai and Oba) uses a static permittivity of 13.4 to 17.9 by axis. Of two sites it is on the one that is lowest at a charge of +1, by 0.07 eV in PBEsol. Its other charges were started only there, and on another site its levels may differ.", "VASP then ran HSE06 on four of the defect's structures and on the perfect cell, with the atoms held. Those are the states that were stable in r²SCAN or might become so, and the hybrid hasn't tested any other charge. The valence-band top is the perfect cell's highest level, moved by r²SCAN's step from its k-point to the true top, and the gap of 1.0 eV is HSE06's by our DFT code.", "A carrier is widely spread in the hybrid. In so small a cell its exchange with itself and the size correction then make its level too deep, so that isn't settled. In our tests such acceptors came out 0.15 to 0.35 eV deeper than measured.", "As the Fermi level rises through the gap, the defect's charge seems to go from +1 to 0, then −1. (+1/0) isn't settled, and came out 0.07 eV above the valence-band top and 0.94 eV below the conduction-band bottom. (0/−1) isn't settled, and came out 0.22 eV above the valence-band top and 0.80 eV below the conduction-band bottom.", "Counting from the valence-band top, the study from r²SCAN's energies, in the same gap, has (0/−1) shallow, about 0.032 eV from the valence-band top by a hydrogen-like model. Not all of that study's levels are settled.", "At a charge of +1, one Ag atom nearby moves 1.4 Å, to lie between two empty sites, and then has 6 P at 2.60 to 2.90 Å. At a charge of 0, with one unpaired electron and 36% of the atoms' spin on two P and two Ag, one Ag atom nearby moves 1.4 Å, to lie between two empty sites, and then has 6 P at 2.60 to 2.92 Å. At a charge of −1, its 2 nearest P (at first 2.42 Å away) move about 0.15 Å inwards.", "At a charge of +1 and 0 a carrier has a wide orbital, which in so small a cell gains up to 0.13 eV too much by exchange with itself, so it may be bound that much less.", "The remaining notes are on the crystal's structure and ground state.", "At its size, the gap in r²SCAN is typically 20 to 40% too narrow, by our tests, and can be under half the real one."]}, "run_times": {"this_property": ["Our DFT code, r²SCAN single point (10 atoms, 48 k-points): 8 s on 4 vCPUs (Intel Xeon Platinum 8488C).", "Our DFT code, HSE06 single point with band energies (10 atoms, 81 k-points, bands at 8 k-points): 2.7 min on 16 vCPUs (Intel Xeon).", "Our DFT code, r²SCAN single point with band energies (10 atoms, 108 k-points, bands at 4 k-points): 3 s on one H100 GPU.", "Our DFT code, r²SCAN DFPT Γ-point phonons, permittivity and Born charges with their ground state (10 atoms, 135 k-points, further k-points of its own for the field's response): 67 s on 16 vCPUs (AMD EPYC).", "pydefect, finite-size charge corrections, 20 runs: 1 to 4 s each on 4 vCPUs, summing to 48 s.", "Its runs, timed or not, include those on the perfect crystal, and the semilocal search for the defect's structures."]}}